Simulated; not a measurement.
{"formula": "HfZr3Zn8", "space_group": "P3m1", "property": "magnetic moments under pressure", "method": {"name": "r²SCAN, from cells of slightly less and more volume with the shape and atoms relaxed, at 0 K", "program": "dft", "known_error": "In our tests of r²SCAN on three strongly magnetic metals, the net moment's fall with pressure was within 12% of the measured one in two of them, but three times too small in YFe₂, and in 29 crystals whose d ln m/d ln V was 1 or more, another meta-GGA found no magnetic order in half, and typically differed by a factor of two in the rest."}, "notes": ["The values leave out spin–orbit coupling.", "The remaining notes are on the crystal's structure and ground state.", "r²SCAN can give a metal moments that are too large, or that the real one lacks, and can choose the wrong order."], "values": {"log_moment_slope_with_log_volume": 0.41, "hydrostatic_bulk_modulus_GPa": 115}, "structure": {"cell": {"a": 5.214, "c": 8.39}, "sites": [["Hf", "1a", 0, 0, 0], ["Zr", "1a", 0, 0, 0.3674], ["Zr", "1b", "1/3", "2/3", 0.4994], ["Zr", "1b", "1/3", "2/3", 0.8677], ["Zn", "1c", "2/3", "1/3", 0.4332], ["Zn", "1c", "2/3", "1/3", 0.9335], ["Zn", "3d", 0.4955, 0.5045, 0.1824], ["Zn", "3d", 0.838, 0.162, 0.6845]], "relaxed_in": "r²SCAN", "starting_structure": "a calculated one from the Alexandria database"}, "ground_state": {"method": "r²SCAN", "program": "dft", "energy_above_hull_meV_per_atom": 9, "magnetic_order": "ferromagnetic"}, "notes_on_the_results": {"notes": ["With 2% less and more volume (steps of 0.02 in ln V), and the shape and atoms relaxed, in the same magnetic order, the pressure changes by +2.40 and −2.20 GPa, which is a bulk modulus of 115 GPa. Each 1% of volume changes a by 0.32% and c by 0.35%.", "The integral of the spin density's size, which is 0.39 μB per atom, changes by −0.81% when squeezed and by +0.85% when stretched, so d ln m/d ln V is 0.41. The net moment changes by −0.025 and +0.027 μB per formula unit."]}, "run_times": {"this_property": ["r²SCAN relaxation in a fixed cell, 5 runs (12 atoms, 450 k-points, spin-polarised): from 20 s to 45 s (both of those: 3 steps) on 16 vCPUs (AMD EPYC), summing to 3.0 min."]}}